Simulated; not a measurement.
{"film": "amorphous In–Al–Zn oxide (In:Al:Zn = 3:1:2)", "defect": "an oxygen vacancy", "series": "Oxygen vacancies in amorphous In–Al–Zn oxide (In:Al:Zn = 3:1:2), from site to site", "method": "Plane-wave PAW DFT in our DFT code, at the one k-point (¼, ¼, ¼) and at the film's own fixed lattice. r²SCAN found the structures, with the middle of a smooth cutoff at 330 eV in the searches and then at 540 eV. HSE06, DD-PBE0 and HISS are single points at those structures, at 510 eV. DD-PBE0 has 1/ε∞ = 0.274 of exact exchange, by the film's calculated ε∞, and HISS is a double range-separated hybrid. An even number of electrons was relaxed without spin, and then tested for a lower magnetic state in r²SCAN, but in the hybrids only at saddles with a narrow gap. \"HSE06, relaxed\" is no single point, but has each structure converged again in HSE06. At each charge DFT relaxed starting structures about the site, and for a full shell that stayed there a learned potential proposed more. The lowest form at the site was taken, which needn't be the lowest in the cell. Where hops were searched, it then settled, step by step, into any lower minimum that it reaches with its electrons kept, either over less than 0.2 eV or, if that minimum is no hop away, by a way no higher than its lowest hop. Values are for the settled form unless they say otherwise. A vacancy lies at that O site of the perfect film which is left over when all O are matched to those by the least movement, so it can move while trapped electrons stay on some of the same metals. An ionised one often settles at another site, and its main level then includes that move. Annealing, which wasn't done, would let an ionised one find lower sites and the glass close up further about it, and so raise its levels. Where no other start held two electrons, some moved metals or an O by 1 to 3 Å to make room for them, and how fast such a form arises is unknown. A formation energy has the Fermi level at the conduction edge, counts O from ½O₂ and H from ½H₂ at rest, and has Kumagai and Oba's correction for a charge's images. A level (q/q′) is the Fermi level at which those charges tie. Levels are counted from the same method's conduction edge in the perfect cell, with its atoms at rest, so a negative one is in the gap and a positive one in the band. That edge is at Γ, from a 2×2×2 mesh. Electrons that spread over more than a quarter of the atoms are the band's, and give no value. Atoms' shares and charges, lengths and harmonic wavenumbers are r²SCAN's. A free energy adds the ideal gas and three modes for each atom that comes or goes, and no other change in the film's vibrations or edges. To see whether the glass itself had relaxed, each full shell's form was undone, with any missing O put back in the best of up to 25 holes. A form one hop away wasn't, and may include such a gain. It's the end of one of the lowest few hops, and others may end lower. A metal counts as bonded to O and to H within 2.65 and 2.45 Å for In, 2.35 and 2.2 Å for Al and 2.5 and 2.25 Å for Zn. A bond to O is broken or made if it passes that by 0.15 Å on both sides. Coordinates are in Å from the O, the vacant site, the H or the middle of two H.", "film's_making": "The film is modelled by 6 cubic and periodic cells of 154 atoms, with no surface and no hydrogen of their own. They're fully oxidised (In at +3, Al at +3, Zn at +2), so no cation dopes them, and they have no carriers. A learned potential cooled each from a melt, at 30 K/ps from 1,900 to 700 K, at no pressure. Its cations began mixed at random, and cells so small can't show whether they would separate. r²SCAN relaxed the cells to zero pressure, though a cube keeps a shear stress, mostly of 1 to 2 GPa, and aged them: it put a vacancy (neutral, and +2) or a proton at each O, or a hydride beside each metal atom, relaxed, undid that and relaxed again, and kept forms that were over 0.04 eV lower with no O–O or metal–metal bond. A wider search can still find lower ones. A sputtered or ALD film isn't made so, and its structure may differ.", "known_errors": "A random sample of defects was repeated, across some tens of amorphous oxides of In or Sn with various other cations. At the same structures, 34 r²SCAN levels differed in VASP by 0.03 eV, and 70 formation energies by 0.05 (root mean squares; 2 and 4% of the gap). From each method's conduction edge, 136 levels lay on average 0.53 eV higher in r²SCAN than in the RPA with G₀W₀'s edge, and 0.38 higher in HSE06 (20 and 14% of G₀W₀'s gap). DD-PBE0's and HISS's differed from the RPA's by 2 and 4% of it (root mean squares), though their gaps are 19 and 23% wider. None of those was a one-electron level, or that of a hydroxyl's own search. The following tests are of the same methods in amorphous In–Ga–Zn oxides, and not in this film. At 34 sites r²SCAN's search was repeated with twice the effort and another seed. Of their 60 forms, 49 kept their energy within 0.05 eV. Seven came out lower, by up to 0.4 eV (about 30% of r²SCAN's gap), and four higher, by up to 0.75. Forms in five compositions were relaxed again in cells eight times as large, in r²SCAN at the lower cutoff and with no new search. Some bare vacancies then gave their electrons to the band, and fell by 0.4 to 1.5 eV (30% of r²SCAN's gap or more), so the small cell can hold forms that a film wouldn't. They were all three neutral ones whose filled level lay within 0.3 eV of the conduction edge, three of 13 from there to 0.7, and seven of nine at +1 within 0.6, but none of 13 deeper forms. With electrons kept at the defect, 39 levels moved by 0.05 eV (root mean square; 4% of that gap), and 81 formation energies by 0.06, but 20 others, in which more than five atoms move over 0.5 Å, by 0.18 (15%). Where the ionised vacancy barely stays at its site, how far it settles depends on the search. ", "lab_check": "Nothing that this method gives for defects in this film has been checked against measurements. Against six measured amorphous oxides with Sn or Mg, HSE06's gaps were on average 31% too narrow, and HISS's and DD-PBE0's 12 and 15% off (root mean squares). What follows is of the same method in oxides of In, Ga and Zn alone. We found no measured thermodynamic level or formation energy of this defect in an amorphous film, so those and their trends with composition are unchecked. In crystalline ZnO, each method makes the vacancy deep, with no stable +1 charge, as is observed. Its filled level's depth there was 32% (1.0 eV) less than its absorption peak's energy in HSE06, which misses our bar of 0.8 eV, and 9 to 11% less in DD-PBE0 and HISS. With no bar set, 53 neutral vacancies' filled levels in amorphous InGaZnO₄ were compared with the mean optical depths of states in two sorts of transistor, which were put down to vacancies only by comparison with DFT. On average HSE06's were 17 and 31% too shallow, DD-PBE0's 36 and 13% too deep, and HISS's within 15%. HSE06's gap of amorphous InGaZnO₄ is 21% under measured ones, and DD-PBE0's and HISS's are 8 to 9% over.", "cell": {"atoms": "In33 Al11 Zn22 O88", "side_Å": 12.41, "film's_density_g/cm³": 5.88}, "site": "cell 6, site 78 (In2Zn), an O that was chosen at random, apart from its cell's others", "that_O_in_the_perfect_film": {"its_metals_(and_how_many_O_each_has)": "Zn at 1.96 Å (5 O), In at 2.07 Å (4 O), In at 2.13 Å (6 O)", "Bader_charge_e": -1.26, "electron's_potential_energy_over_the_mean_at_O_eV": 0.45, "atoms_within_3.5_Å_xyz": "O 0.00 0.00 0.00; Zn 0.60 -1.86 0.16; In -1.65 0.78 -0.97; In 1.72 1.22 -0.30; O 2.57 -0.92 -0.19; O 0.28 2.78 0.48; O -1.51 -2.41 0.59; Al -0.95 2.24 1.62; O -2.36 1.49 0.87; O 1.20 1.11 -2.46; Zn -1.82 -2.29 -1.40; O -0.19 1.43 3.00; O -0.26 -1.88 -2.74; O -2.65 -0.68 -2.05; O 2.75 1.45 1.51"}, "cell's_gap_eV": {"r²SCAN": 1.39, "HSE06": 2.46, "DD-PBE0": 3.39, "HISS": 3.39, "HSE06, relaxed": 2.51}, "calculated_static_permittivity_in_the_correction": 13.8, "charges": [{"charge": "+2", "starting_structures": "27, of which 3 went to another place or bonding", "film's_change": {"furthest_move": "O by 1.38 Å", "move_over_0.5_Å": "13 O, 4 In and 7 Zn", "bonds_broken": "6 In–O, 1 Al–O and 8 Zn–O", "bonds_made": "7 In–O, 1 Al–O and 8 Zn–O"}, "atoms_within_3.5_Å_xyz": "O -1.35 -1.11 0.16; Zn 0.41 -1.73 -0.40; O 1.94 -0.71 0.23; In 1.88 1.39 -0.26; In -2.20 0.56 -0.93; O 0.36 2.74 0.44; Al -0.92 2.23 1.54; O 1.25 1.11 -2.34; O -2.37 1.58 0.86; O 0.08 -1.73 -2.50; O -0.15 1.38 2.88", "formation_energy_eV": {"r²SCAN": 1.82, "HSE06": 1.84, "DD-PBE0": 2.64, "HISS": 2.69, "HSE06, relaxed": 1.9}, "of_which_the_images'_correction_in_r²SCAN_eV": 0.24}, {"charge": "+1", "starting_structures": "5, of which 4 gave electrons to the conduction band", "trapped_electrons": {"of_the_highest_filled_level": "In with 3 O has 29% (and gains 0.43 e)"}, "film's_change": {"furthest_move": "O by 0.88 Å", "move_over_0.5_Å": "3 O, 3 Zn and 2 In", "bonds_broken": "4 In–O and 3 Zn–O", "bonds_made": "2 In–O and 5 Zn–O"}, "trapped_electrons'_Kohn–Sham_level_eV": {"r²SCAN": -0.41, "HSE06": -0.85, "DD-PBE0": -1.64, "HISS": -1.31, "HSE06, relaxed": -0.9}, "formation_energy_eV": {"r²SCAN": 3.06, "HSE06": 3.02, "DD-PBE0": 3.47, "HISS": 3.78, "HSE06, relaxed": 3.06}, "of_which_the_images'_correction_in_r²SCAN_eV": 0.12}, {"charge": "0", "starting_structures": "34, of which 11 gave electrons to the conduction band", "trapped_electrons": {"of_the_highest_filled_level": "In with 3 O has 23% (and gains 0.63 e), In with 5 O has 6% (and gains 0.20 e)", "closest_of_those_metals": "In–In at 3.19 Å, against 3.47 in the perfect film"}, "film's_change": {"furthest_move": "In by 0.58 Å", "move_over_0.5_Å": "1 In", "bonds_broken": "3 In–O", "bonds_made": "2 In–O"}, "atoms_within_3.5_Å_xyz": "In -1.32 0.84 -1.12; Zn 0.57 -2.08 0.23; In 1.74 1.27 -0.32; O 2.21 -0.97 -0.09; O -1.40 -2.05 0.58; O -2.20 1.26 0.80; O 0.30 2.71 0.49; Al -0.96 2.18 1.62; O 1.22 1.11 -2.47; Zn -1.81 -2.25 -1.35; O -0.17 -1.89 -2.60; O -0.15 1.36 2.96; O -2.50 -0.66 -2.25; O 2.81 1.41 1.47", "trapped_electrons'_Kohn–Sham_level_eV": {"r²SCAN": -0.13, "HSE06": -0.47, "DD-PBE0": -1.2, "HISS": -0.72, "HSE06, relaxed": -0.68}, "formation_energy_eV": {"r²SCAN": 3.17, "HSE06": 2.98, "DD-PBE0": 3.08, "HISS": 3.53, "HSE06, relaxed": 2.95}}], "level_(+2/0)_from_the_conduction_edge_eV": {"r²SCAN": 0.68, "HSE06": 0.57, "DD-PBE0": 0.22, "HISS": 0.42, "HSE06, relaxed": 0.53}, "stable_charge_at_the_conduction_edge,_before_any_hop": {"r²SCAN": "+2", "HSE06": "+2", "DD-PBE0": "+2", "HISS": "+2", "HSE06, relaxed": "+2"}, "those_methods_agree_on_it": true, "levels_with_every_charge_at_the_chosen_site_eV": {"(+2/+1)": {"r²SCAN": 1.24, "HSE06": 1.18, "DD-PBE0": 0.83, "HISS": 1.09, "HSE06, relaxed": 1.16}, "(+1/0)": {"r²SCAN": 0.12, "HSE06": -0.04, "DD-PBE0": -0.39, "HISS": -0.25, "HSE06, relaxed": -0.11}}, "correlation_energy_U_there,_the_second_electron's_level_less_the_first's_eV": {"r²SCAN": -1.12, "HSE06": -1.22, "DD-PBE0": -1.23, "HISS": -1.34, "HSE06, relaxed": -1.26}, "notes": ["At charge +2, the film doesn't go back once the defect is undone, but in r²SCAN stays 0.31 eV over where it began.", "At charge +1, in r²SCAN, the highest filled level lies over the conduction edge or within 0.6 eV of it, so in a larger cell the band may take its electrons.", "At charge 0, in r²SCAN, the highest filled level lies over the conduction edge or within 0.3 eV of it, so in a larger cell the band may take its electrons.", "At charge 0, r²SCAN's search found a way under 0.2 eV high on which it gives electrons to the conduction band."], "note_on_the_runs": "A run of rough relaxations has up to four, with the time of all and the steps of the longest.", "run_times": ["rough r²SCAN relaxations of a search, in our DFT code, 31 runs (153 to 154 atoms): 64 to 1,068 s each on 4 vCPUs (AMD EPYC, Intel Xeon).", "relaxations with a learned potential, and not DFT, 2 runs (153 atoms): 5 s each on one shared H100.", "r²SCAN relaxation and single point, in our DFT code, 6 runs (153 to 154 atoms): 178 to 775 s each on 8 vCPUs (AMD EPYC, Intel Xeon).", "single points in HSE06, DD-PBE0, HISS, with the search for lower states, in our DFT code, 4 runs (153 to 154 atoms): 41 to 165 s each on one H100.", "HSE06 relaxation and single point, in our DFT code, 4 runs (153 to 154 atoms): 26 to 60 s each on one H100.", "the molecule O₂ in each method, in our DFT code (2 atoms): 195 s on 8 vCPUs (AMD EPYC).", "r²SCAN force constants by finite differences, in our DFT code (154 atoms): 440 s on 8 vCPUs (Intel Xeon).", "single points in r²SCAN, HSE06, DD-PBE0, HISS, with the search for lower states, in our DFT code (154 atoms): 101 s on one H100.", "single points in HSE06, with the search for lower states, in our DFT code (154 atoms): 36 s on one H100."]}